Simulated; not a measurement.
{"material": "amorphous Si₉₃Zr₇ oxynitride with 20% N", "nominal_atomic_percent": {"N": 12.9, "O": 51.61, "Si": 33.0, "Zr": 2.48}, "how_its_cells_were_made": "The learned potential PET-MAD-S 1.6 cooled 6 melts of about 99 atoms (starting temperature 4200 to 4500 K) at 92 to 99 K/ps, with its pressure corrected to DFT's, to 45% of their starting temperature, and then to 300 K in a few ps. VASP, in r²SCAN+rVV10 without spin, then relaxed each glass's atoms and volume at 0 K. Springs kept the hot anions from pairing. So fast a quench leaves more disorder than a real glass has, and the composition may really crystallise or unmix.", "cells": 6, "density": {"method": "The volume that VASP's r²SCAN+rVV10 gave after the learned potential's quench.", "known_error": "It was 4% from the measured density (root mean square) in 45 oxide glasses and dense films.", "caution": "Some of these results are doubtful; see the notes after them.", "g_per_cm3": 2.6, "notes_on_the_results": {"caution": ["In cell 5, 9.9% of the volume lies over 2.2 Å from any atom, where another cell of this glass has 2%. Such holes can put the density, the conductivity and the dielectric constants far under a dense film's."]}}, "thermal_conductivity": {"method": "Calculated by the harmonic theory of Allen and Feldman, in r²SCAN+rVV10 without spin, by our plane-wave PAW DFT code. That relaxed each cell's atoms again at its volume, to 0.003 eV/Å, and found its force constants by perturbation theory, at 500 eV and Γ. They were interpolated to 4×4×4 wavevectors, with the long-ranged forces of the Born charges. A mode's diffusivity sums its couplings to the others by the heat flux, and we gave that sum's delta function a Gaussian's standard deviation of 1.5 to 1.6 meV, which is four spacings of the lower half of the modes. The modes have Bose–Einstein statistics, and the structure is frozen at every temperature. Anharmonicity, the long free paths of sound waves, any electrons' heat and a film's interfaces are left out.", "known_error": "It usually reads low, and it failed its check on films. For about 55 bulk oxide glasses at room temperature, it gave a median 0.8 of the measured value, and 0.65 to 1.1 for eight in ten. About a quarter of those were measured as diffusivities, which we multiplied by our own heat capacities. For 19 oxide and nitride films the median was 0.8 too, but that range was 0.5 to 1.6, and it predicted the changes between one laboratory's films no better than assuming none. In–Zn and In–Ga–Zn oxides read 0.45 to 0.75, and no oxide of Hf or Zr could be checked. Other temperatures are nearly unchecked, and the cold values can be much lower still, as Si₃N₄'s was at 100 K.", "numerical_tests": "In tests on three to fourteen oxide cells each, other k-points, a higher cutoff or HSE06 moved the value at 300 K by under 2%. Twice the atoms moved Al₂O₃'s by 2%, and SiO₂'s by −1 ± 8%. VASP's force constants, with our own sum, agreed within 3% in two cells.", "at_300_k_w_per_m_k": 0.9, "its_standard_error_over_the_cells": 0.03, "by_cell_at_300_k_w_per_m_k": {"1": 0.954, "2": 0.897, "3": 0.985, "4": 0.962, "5": 0.785, "6": 0.815}, "thermal_diffusivity_at_300_k_mm2_per_s": 0.508, "by_temperature_w_per_m_k": {"100 K": 0.407, "150 K": 0.592, "200 K": 0.726, "250 K": 0.824, "300 K": 0.9, "400 K": 1.0, "500 K": 1.07, "600 K": 1.11}}, "minimum_thermal_conductivity": {"method": "Cahill and Pohl's formula, for comparison, with the speeds of sound from Voigt's averages of VASP's r²SCAN+rVV10 elastic constants. For those a learned potential proposed how the ions follow a strain.", "known_error": "For about 75 oxides and nitrides, the value at 300 K was a median 1.0 times the measured one, and 0.7 to 1.6 for eight in ten. Such cells' Young's moduli average about a fifth under the measured ones, so the speeds are probably a tenth low.", "longitudinal_and_transverse_speeds_km_per_s": [6.74, 3.91], "at_300_k_w_per_m_k": 1.2, "at_high_temperature_w_per_m_k": 1.4}, "thermodynamics": {"method": "Our harmonic sums over the same r²SCAN+rVV10 modes of our DFT code, at constant volume.", "known_error": "They weren't checked against measurements. They leave out anharmonicity, expansion, the glass transition and the configurational entropy.", "heat_capacity_j_per_g_k": {"100 K": 0.226, "150 K": 0.368, "200 K": 0.49, "250 K": 0.594, "300 K": 0.682, "400 K": 0.815, "500 K": 0.904, "600 K": 0.965}, "vibrational_entropy_at_300_k_j_per_k_and_mole_of_atoms": 13.3, "zero_point_energy_mev_per_atom": 104.0}, "vibrations": {"method": "Our sums over the same harmonic r²SCAN+rVV10 modes and Allen–Feldman diffusivities of our DFT code, with the cells pooled. A participation ratio is 1 where all atoms share a mode's energy equally.", "known_error": "They weren't checked against measurements. In four cells of various glasses, VASP's wavenumbers agreed within about 5 cm⁻¹ (root mean square). So small a cell describes the lowest band poorly, and overstates a localised mode's participation ratio.", "columns": ["per cent of the modes", "their mean diffusivity in mm²/s", "per cent of the conductivity at 300 K", "their mean participation ratio at Γ", "per cent of the infrared intensity at Γ, by the Born charges of every cell"], "by_wavenumber_per_cm": {"0 to 100": [4.3, 0.959, 13.5, 0.38, 0.1], "100 to 200": [11.3, 0.714, 25.8, 0.44, 0.5], "200 to 300": [12.3, 0.588, 21.5, 0.47, 1.4], "300 to 400": [13.3, 0.478, 16.8, 0.49, 4.3], "400 to 500": [11.4, 0.37, 9.8, 0.45, 8.6], "500 to 600": [6.7, 0.303, 3.9, 0.37, 4.3], "600 to 700": [5.6, 0.309, 2.7, 0.32, 4.4], "700 to 800": [6.9, 0.263, 2.3, 0.3, 5.3], "800 to 900": [6.9, 0.18, 1.2, 0.23, 13.1], "900 to 1000": [6.0, 0.159, 0.7, 0.16, 22.0], "1000 to 1100": [7.7, 0.223, 1.0, 0.21, 23.2], "1100 to 1200": [5.3, 0.261, 0.6, 0.16, 9.4], "1200 to 1300": [2.1, 0.195, 0.1, 0.06, 3.1], "1300 to 1400": [0.1, 0.042, 0.0, 0.02, 0.4], "1400 to 1500": [0.1, 0.023, 0.0, 0.02, 0.2]}}, "dielectric_response": {"method": "Perturbation theory in r²SCAN+rVV10 by our DFT code, on a shifted 2×2×2 mesh, with the ions' part from the harmonic modes at Γ. One soft mode can dominate that part in a cell, so these are medians over every cell.", "known_error": "These weren't themselves checked against measurements. In 356 oxide cells both constants were a median 2% above those of a method in VASP, whose static constant erred by about 25% against measured oxides. That one was 1.6 to 1.8 times too high for five of nine films with much La or Zr, and only 0.4 to 0.6 of the four highest measured constants, those of Nb₂O₅, SrTa₂O₆, LaLuO₃ and a bismuth borate.", "electronic_dielectric_constant": 2.66, "static_dielectric_constant": 5.33, "mean_born_charges_e": {"N": -2.09, "O": -1.76, "Si": 3.25, "Zr": 4.09}}, "run_times": ["r²SCAN+rVV10 relaxation, perturbation theory with a field and Allen–Feldman sums in our DFT code, 6 runs (96 to 104 atoms): 323 to 443 s each on 16 vCPUs (AMD EPYC)."]}